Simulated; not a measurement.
{"formula": "RhIrO4", "space_group": "Cmmm", "property": "magnetic moments under pressure", "method": {"name": "r²SCAN, from cells of slightly less and more volume with the shape and atoms relaxed, at 0 K", "program": "dft", "known_error": "In our tests of r²SCAN on three strongly magnetic metals, the net moment's fall with pressure was within 12% of the measured one in two of them, but three times too small in YFe₂, and in 29 crystals whose d ln m/d ln V was 1 or more, another meta-GGA found no magnetic order in half, and typically differed by a factor of two in the rest."}, "notes": ["The values leave out spin–orbit coupling.", "The remaining notes are on the crystal's structure and ground state.", "Without a U, r²SCAN can turn an insulating oxide or halide with moments into a metal.", "r²SCAN can give a metal moments that are too large, or that the real one lacks, and can choose the wrong order."], "structure": {"cell": {"a": 6.321, "b": 6.378, "c": 3.128}, "sites": [["Rh", "2a", 0, 0, 0], ["Ir", "2c", 0.5, 0, 0.5], ["O", "4h", 0.1957, 0, 0.5], ["O", "4i", 0, 0.31, 0]], "relaxed_in": "r²SCAN", "starting_structure": "a calculated one from the Open Quantum Materials Database"}, "values": {"log_moment_slope_with_log_volume": 1.52, "hydrostatic_bulk_modulus_GPa": 272}, "ground_state": {"method": "r²SCAN", "program": "dft", "energy_above_hull_meV_per_atom": 0, "magnetic_order": "antiferromagnetic"}, "notes_on_the_results": {"notes": ["With 2% less and more volume (steps of 0.02 in ln V), and the shape and atoms relaxed, in the same magnetic order, the pressure changes by +5.70 and −5.18 GPa, which is a bulk modulus of 272 GPa. Each 1% of volume changes a by 0.39%, b by 0.43% and c by 0.18%.", "The integral of the spin density's size, which is 0.08 μB per atom, changes by −2.97% when squeezed and by +3.09% when stretched, so d ln m/d ln V is 1.52.", "The remaining notes are on the crystal's structure and ground state.", "Spin–orbit coupling takes the ground state's largest spin moment from 0.19 to 0.13 μB."]}, "run_times": {"this_property": ["r²SCAN relaxation in a fixed cell, 6 runs (12 atoms, 720 k-points, spin-polarised): from 18 s (1 step) to 33 s (4 steps) on 16 vCPUs (AMD EPYC), summing to 2.7 min."]}}